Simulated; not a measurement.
{"series": "Al(CH3CH(CH2)CH3)Br* → Al(CH3CH(CH2)CH3)* + Br* (CH3CH(CH2)CH3 is isobutyl, C4H9), on the clean faces of conductors", "what_changes": "the face", "about": "These values are gathered from the members' own records, and the series may have further members that aren't given here. A pair of members is compared in the methods that have both. The methods disagree on it if two put it in opposite orders, each by more than any stated margin, and it's otherwise too close to tell if one is within that margin. Signs are counted likewise. A percentage is null where the mean size is within the margin. Agreement between methods doesn't show that they're right.", "quantities": [{"quantity": "the reaction's energy, in eV", "methods_and_checks": ["Plane-wave PAW DFT. rev-vdW-DF2 made the structures and vibrations, from starts that learned potentials proposed, and r²SCAN+rVV10, optB88-vdW and RPBE are single points on those structures. optB88-vdW is close kin to rev-vdW-DF2, so their agreement shows little, and RPBE has no dispersion, so it binds large fragments too weakly. A star marks what is adsorbed. Each fragment is alone in its cell on a clean face, where a film that grows is crowded and rough. Energies are electronic, with no zero-point energy unless they say so. Against 9 binding energies of H, O and small molecules on Ru, Rh and Ir, derived from measurements, the mean absolute error was 0.33 eV (29% of the mean size) in rev-vdW-DF2, 0.49 (43%) in r²SCAN+rVV10, 0.33 (29%) in optB88-vdW and 0.29 (25%) in RPBE. In rev-vdW-DF2, all of them were too strong. RPBE's error is mostly that of NH₃ and two alkanes, which it binds too weakly or not at all. In rev-vdW-DF2, 7 differences between them of over 0.2 eV (0.61 on average) were 25% off, and 100% had the right sign. So rev-vdW-DF2 missed our pass mark (0.2 eV and 25%, with differences under 50% off and 85% right in sign). Trends between faces are barely tested. No measured case had a halogen, a precursor or a large ligand, or was on Mo or a compound. In all 26 whole reactions that were checked against tabulated enthalpies (of metal halides, carbonyls and RuO₄), all four methods put the way from the gaseous precursor to the film too far uphill, by a mean 1.6 to 1.9 eV a molecule (47% to 57% of the mean size). Their spread doesn't show this error, and how it's shared among the steps is unknown."], "members": [{"member": "Al₃Sc(111)", "rev-vdW-DF2": -0.02, "r²SCAN+rVV10": -0.06, "optB88-vdW": 0.0, "RPBE": -0.06}, {"member": "Al₃Ta(110)", "rev-vdW-DF2": 0.38, "r²SCAN+rVV10": 0.44, "optB88-vdW": 0.39, "RPBE": 0.3}, {"member": "Al₃Ti(110)", "rev-vdW-DF2": 0.2, "r²SCAN+rVV10": 0.19, "optB88-vdW": 0.21, "RPBE": 0.12}, {"member": "D0₂₃-ZrAl₃(110)", "rev-vdW-DF2": -0.01, "r²SCAN+rVV10": -0.01, "optB88-vdW": 0.02, "RPBE": -0.09}, {"member": "γ-TiAl(110)", "rev-vdW-DF2": 0.08, "r²SCAN+rVV10": 0.09, "optB88-vdW": 0.09, "RPBE": 0.01}], "agreement": {"margin": 0.05, "all methods but RPBE": {"on_each_member's_sign": {"agree": 3, "disagree": 0, "too_close_to_tell": 2}, "on_each_pair's_order": {"agree": 9, "disagree": 0, "too_close_to_tell": 1}}, "all methods": {"on_each_member's_sign": {"agree": 2, "disagree": 0, "too_close_to_tell": 3}, "on_each_pair's_order": {"agree": 9, "disagree": 0, "too_close_to_tell": 1}}, "r²SCAN+rVV10 against rev-vdW-DF2": {"on_each_member's_sign": {"agree": 3, "disagree": 0, "too_close_to_tell": 2}, "on_each_pair's_order": {"agree": 9, "disagree": 0, "too_close_to_tell": 1}, "mean_difference": 0.004, "mean_absolute_difference_as_percent_of_the_mean_size": 17.4, "mean_absolute_difference_in_changes_between_members_as_percent_of_their_mean_size": 21.8}, "optB88-vdW against rev-vdW-DF2": {"on_each_member's_sign": {"agree": 3, "disagree": 0, "too_close_to_tell": 2}, "on_each_pair's_order": {"agree": 9, "disagree": 0, "too_close_to_tell": 1}, "mean_difference": 0.016, "mean_absolute_difference_as_percent_of_the_mean_size": 11.6, "mean_absolute_difference_in_changes_between_members_as_percent_of_their_mean_size": 5.0}, "RPBE against rev-vdW-DF2": {"on_each_member's_sign": {"agree": 2, "disagree": 0, "too_close_to_tell": 3}, "on_each_pair's_order": {"agree": 9, "disagree": 0, "too_close_to_tell": 1}, "mean_difference": -0.07, "mean_absolute_difference_as_percent_of_the_mean_size": 50.7, "mean_absolute_difference_in_changes_between_members_as_percent_of_their_mean_size": 8.9}}}, {"quantity": "the barrier, as the rise from the reactants to the highest of them, the top and the products, in eV", "methods_and_checks": ["Plane-wave PAW DFT. rev-vdW-DF2 made the structures and vibrations, from starts that learned potentials proposed, and r²SCAN+rVV10, optB88-vdW and RPBE are single points on those structures. optB88-vdW is close kin to rev-vdW-DF2, so their agreement shows little, and RPBE has no dispersion, so it binds large fragments too weakly. A star marks what is adsorbed. Each fragment is alone in its cell on a clean face, where a film that grows is crowded and rough. Energies are electronic, with no zero-point energy unless they say so. Against 15 barriers of small molecules on Ru, Rh, Ir and NiAl, derived from measurements (three are those of functionals that match molecular beams, one of them RPBE), the mean absolute error was 0.41 eV (46% of the mean size) in rev-vdW-DF2, 0.50 (55%) in r²SCAN+rVV10, 0.35 (39%) in optB88-vdW and 0.16 (18%) in RPBE. On average rev-vdW-DF2 put the 7 from the gas 0.56 eV (77%) too low, the 5 splittings on the surface 0.29 eV (31%) too low and the 3 recombinations 0.28 eV (22%) too high. In rev-vdW-DF2, 29 differences between them of over 0.2 eV (0.87 on average) were 58% off, and 86% had the right sign. So rev-vdW-DF2 missed our pass mark (0.2 eV and 25%, with differences under 50% off and 85% right in sign). RPBE met it. Trends between faces are barely tested. No measured case had a halogen, a precursor or a large ligand, or was on Mo or a silicide. In all 26 whole reactions that were checked against tabulated enthalpies (of metal halides, carbonyls and RuO₄), all four methods put the way from the gaseous precursor to the film too far uphill, by a mean 1.6 to 1.9 eV a molecule (47% to 57% of the mean size). Their spread doesn't show this error, and how it's shared among the steps is unknown."], "members": [{"member": "Al₃Sc(111)", "rev-vdW-DF2": 0.11, "r²SCAN+rVV10": 0.1, "optB88-vdW": 0.11, "RPBE": 0.1}, {"member": "Al₃Ta(110)", "rev-vdW-DF2": 0.39, "r²SCAN+rVV10": 0.46, "optB88-vdW": 0.39, "RPBE": 0.33}, {"member": "Al₃Ti(110)", "rev-vdW-DF2": 0.2, "r²SCAN+rVV10": 0.19, "optB88-vdW": 0.21, "RPBE": 0.19}, {"member": "D0₂₃-ZrAl₃(110)", "rev-vdW-DF2": 0.11, "r²SCAN+rVV10": 0.11, "optB88-vdW": 0.11, "RPBE": 0.11}, {"member": "γ-TiAl(110)", "note": "The Al–Br distance is already 3.19 Å in the minimum before this saddle, which is past what counts as a bond.", "rev-vdW-DF2": 0.1, "r²SCAN+rVV10": 0.12, "optB88-vdW": 0.09, "RPBE": 0.08}], "agreement": {"margin": 0.05, "all methods but RPBE": {"on_each_member's_sign": {"agree": 5, "disagree": 0}, "on_each_pair's_order": {"agree": 7, "disagree": 0, "too_close_to_tell": 3}}, "all methods": {"on_each_member's_sign": {"agree": 5, "disagree": 0}, "on_each_pair's_order": {"agree": 7, "disagree": 0, "too_close_to_tell": 3}}, "r²SCAN+rVV10 against rev-vdW-DF2": {"on_each_member's_sign": {"agree": 5, "disagree": 0}, "on_each_pair's_order": {"agree": 7, "disagree": 0, "too_close_to_tell": 3}, "mean_difference": 0.014, "mean_absolute_difference_as_percent_of_the_mean_size": 12.1, "mean_absolute_difference_in_changes_between_members_as_percent_of_their_mean_size": 28.4}, "optB88-vdW against rev-vdW-DF2": {"on_each_member's_sign": {"agree": 5, "disagree": 0}, "on_each_pair's_order": {"agree": 7, "disagree": 0, "too_close_to_tell": 3}, "mean_difference": 0.0, "mean_absolute_difference_as_percent_of_the_mean_size": 2.2, "mean_absolute_difference_in_changes_between_members_as_percent_of_their_mean_size": 6.0}, "RPBE against rev-vdW-DF2": {"on_each_member's_sign": {"agree": 5, "disagree": 0}, "on_each_pair's_order": {"agree": 7, "disagree": 0, "too_close_to_tell": 3}, "mean_difference": -0.02, "mean_absolute_difference_as_percent_of_the_mean_size": 11.0, "mean_absolute_difference_in_changes_between_members_as_percent_of_their_mean_size": 19.4}}}]}